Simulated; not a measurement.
{"property": "formation energy and charge levels of a defect in a 2D semiconductor or insulator", "host": "monolayer WSe₂ (2H) under 4% biaxial tension", "formula": "WSe2", "defect": "vanadium (V) on a site of W", "symbol": "V_W", "series": ["Atoms on a site of W, in monolayer WSe₂ under 4% biaxial tension, with what is put in changing", "V_W in monolayer WSe₂, with the biaxial strain changing"], "method": "Plane-wave PAW DFT in our DFT code, on a free-standing monolayer that repeats only in its plane, with no symmetry and no vibrations. r²SCAN+rVV10 made 68 rough relaxations in a cell of 48 sites at one k-point, from different sites, remade bonds, random moves and net spins, and from the lowest neutral shapes among 120 relaxations in the learned potential PET-MAD and in another. r²SCAN+rVV10 relaxed the lowest few at each charge in the main cell of 108 sites at Γ, and HSE06, which has no dispersion here, relaxed the lowest few of those, and each charge's shape at the next. r²SCAN+rVV10 also tried HSE06's lowest. rev-vdW-DF2 relaxed only r²SCAN+rVV10's lowest, or failing that HSE06's. Each of these three functionals has its own lattice, which is strained and held. Forces were brought under 0.025 eV/Å. The charges from −2 to +2 were tried. The screened hybrid is a single point on HSE06's structure. It is r²SCAN with a share of exact exchange that follows the sheet's calculated screening, from 6% at short range to 100% at long range. Spin–orbit coupling is only in the values that name it, which are single points with any moment along the normal. Each listed charge's lowest state in the main cell was tested by our DFT code's search for lower electronic states. A charged cell is corrected to a lone defect by our own form of the dielectric-slab correction (after Komsa and others, Phys. Rev. X 4, 031044), with r²SCAN+rVV10's static polarisabilities and the far atoms' potentials.", "lab_check_and_known_error": "This kind missed its lab check for levels, sites and ionisation energies, and passed it for the type of doping. The levels were measured by tunnelling in Mo and W dichalcogenides on substrates, while these sheets are free, and are themselves uncertain by 0.1 to 0.35 eV. With spin–orbit shifts added, HSE06's one-electron levels missed 21 measured depths by 0.30 eV on average (14% of the gap, against a mark of 10%), mostly by being shallower, and ordered 87% of clearly different pairs rightly. Its charge transition levels missed 12 by 0.29 eV (15%), the screened hybrid's by 0.27 (14%), and both ordered only 55% rightly. HSE06 had the measured type of doping in 24 of 26 cases, and the site, shape or spin in 10 of 14, some of them measured on thicker crystals, and two hosts' ionisation energies missed by 3% on average. Before doubtful measurements were set aside those were 25 of 29, 10 of 15 and, for three hosts, 6%. No formation energy was checked against a measurement. In r²SCAN+rVV10, and mostly in Mo and W dichalcogenides, a cell about twice as large moved formation energies and levels by 0.02 eV on average (under 1% of the mean energy or gap), though a shallow carrier's can move by 0.2. In that functional VASP repeated 49 formation energies to 0.02 eV on average (0.7% of their mean size), and 99 levels to under 0.01 eV (0.3% of the gap). In 59 cases from across this kind, a search with three times the starts found an HSE06 state that was over 0.1 eV lower (4% of a typical gap) at 10 of 195 charges, by up to 0.85 eV, though at none in a Mo or W dichalcogenide.", "definitions": "A defect counts as named while its guests stay near their sites and no other atom leaves its own by most of a bond. Other defects of the same atoms, such as swaps, weren't searched in full. Charge transition levels are thermodynamic, between the lowest shapes and spins found at each charge, and include the weakly screened energy of charging a sheet in vacuum. Of the band gaps, only the screened hybrid's and G₀W₀'s have that energy too, so a level just beyond another method's edge (a negative depth) can be inside a free sheet's gap. The screened hybrid's depths can be a few tenths of an eV too large, as its gap is mostly wider than G₀W₀'s and lacks spin–orbit coupling. A substrate or a dielectric would narrow the gap, and make donors and acceptors shallower. A carrier spreads over the cell if its mean weight on the outer half of the atoms is over 60% of that on all. A charge that is only such a carrier isn't counted, and a method that doesn't hold a charge has no value for its levels. A defect that is positive at mid-gap acts as a donor, and one that is negative as an acceptor, while a neutral one may still be a deep trap. There two charges are given where a level lies within 0.1 eV, and a neutral defect's spread carrier counts as given up. The screening length is 2π times the in-plane polarisability. One-electron levels are Kohn–Sham eigenvalues above that method's valence band, aligned by the far atoms with no charge correction. They're among the ten bands on either side of the last filled one, less those that spread over the cell. Without spin or spin–orbit coupling each holds two electrons. HSE06's solid reservoirs have r²SCAN+rVV10's cells, which are scaled to its own minimum unless they hold layers, chains or molecules. In a limit that is rich in one of the host's elements, the monolayer sets the other's, and no further compound is considered. A method in which the monolayer is unstable against its elements has no such limits. Heights count from the bent sheet, and nearest atoms are in Å from the defect's middle, with z along the normal. Moments are Hirshfeld's. A small v is a vacancy.", "notes": ["HSE06 suits metals poorly, so its formation energies that rest on metallic vanadium are less sure, though the levels don't rest on that. In HSE06, r²SCAN+rVV10 and rev-vdW-DF2 that metal has a cohesion of about 3.5, 4.9 and 5.6 eV an atom.", "V_W(-1) has opposed moments in HSE06, which favours them, so it may be a broken-symmetry stand-in for the true spin state. Its largest moment is 1.3 μB there, and 0.0 in r²SCAN+rVV10.", "At the charge +2, HSE06 didn't hold a further hole at the defect.", "At the charge -2, r²SCAN+rVV10 didn't hold a further electron at the defect.", "In the screened hybrid the charge +1 is stable over less than 0.15 eV, which is within the method's error."], "host_values": {"lattice_constants_Å": {"HSE06": [3.419], "r²SCAN+rVV10": [3.431], "rev-vdW-DF2": [3.437]}, "bonds_in_HSE06_Å": {"W–Se": [2.55]}, "band_gap_eV": {"HSE06": 1.49, "screened hybrid": 1.95, "r²SCAN+rVV10": 1.12, "rev-vdW-DF2": 1.09, "r²SCAN+rVV10 with spin–orbit coupling": 0.96}, "valence_band_from_the_vacuum_eV": {"HSE06": -5.59, "screened hybrid": -5.85, "r²SCAN+rVV10": -5.4, "rev-vdW-DF2": -5.42, "r²SCAN+rVV10 with spin–orbit coupling": -5.26}, "static_screening_length_in_r²SCAN+rVV10_Å": 47.7, "formation_energy_eV_per_formula_unit": {"HSE06": -1.8, "r²SCAN+rVV10": -1.48, "rev-vdW-DF2": -1.35}}, "formation_energy_when_neutral_eV": {"from non-magnetic bcc V and bcc W": {"HSE06": -0.45, "r²SCAN+rVV10": -0.51, "rev-vdW-DF2": -0.31}, "on the two limits": "They are lower bounds, since a guest's own compounds with the host's elements may form first, which can raise them by several eV.", "W-rich, with V from non-magnetic bcc V": {"HSE06": -0.45, "r²SCAN+rVV10": -0.51, "rev-vdW-DF2": -0.31}, "Se-rich, with V from non-magnetic bcc V": {"HSE06": -2.26, "r²SCAN+rVV10": -1.99, "rev-vdW-DF2": -1.66}}, "charge_with_the_Fermi_level_at_mid_gap": {"HSE06": "0 or -1", "screened hybrid": "0 or -1", "r²SCAN+rVV10": "0 or -1", "rev-vdW-DF2": "0 or -1"}, "charges_stable_within_the_gap": {"HSE06": [0, -1], "screened hybrid": [1, 0, -1]}, "charge_transition_levels": [{"transition": "(+1/0)", "from_the_vacuum_eV": {"HSE06": -5.71, "screened hybrid": -5.74, "r²SCAN+rVV10": -5.72}, "above_the_valence_band_eV": {"HSE06": -0.11, "screened hybrid": 0.1, "r²SCAN+rVV10": -0.32}, "below_the_conduction_band_eV": {"HSE06": 1.6, "screened hybrid": 1.85, "r²SCAN+rVV10": 1.43}}, {"transition": "(0/-1)", "from_the_vacuum_eV": {"HSE06": -4.85, "screened hybrid": -4.86, "r²SCAN+rVV10": -4.83, "rev-vdW-DF2": -4.94, "r²SCAN+rVV10 with spin–orbit coupling": -4.8}, "above_the_valence_band_eV": {"HSE06": 0.75, "screened hybrid": 0.99, "r²SCAN+rVV10": 0.57, "rev-vdW-DF2": 0.49, "r²SCAN+rVV10 with spin–orbit coupling": 0.46}, "below_the_conduction_band_eV": {"HSE06": 0.74, "screened hybrid": 0.97, "r²SCAN+rVV10": 0.54, "rev-vdW-DF2": 0.61, "r²SCAN+rVV10 with spin–orbit coupling": 0.5}}], "agreement_of_the_methods": "HSE06, r²SCAN+rVV10 and rev-vdW-DF2 agree on the sign of the formation energy from the elements, and span 0.20 eV, or 39% of the largest. HSE06, screened hybrid, r²SCAN+rVV10 and rev-vdW-DF2 agree on its charge at mid-gap, though a level lies close to there. From the vacuum, the 3 functionals' (+1/0) levels span 0.03 eV, or 2% of HSE06's gap. From the vacuum, the 4 functionals' (0/-1) levels span 0.11 eV, or 7% of HSE06's gap.", "states": [{"charge": 1, "method": "HSE06", "net_spin_μB": 2, "structure": "One V lies on a site of W, with 6 Se at 2.55 (×4) and 2.57 (×2) Å and 6 W at 3.44 (×2), 3.47 (×2) and 3.50 (×2) Å.", "largest_moments_μB": ["V 1.61", "W 0.18", "W 0.18", "W -0.16", "W -0.16", "W 0.16", "W 0.16"], "Bader_charges_e": ["V +1.32"], "one_electron_levels_in_the_gap_eV": {"HSE06": ["1.09: up, empty, 63% on W, 22% on Se, 15% on V", "0.37: down, empty, 64% on W, 28% on Se, 8% on V", "0.64: down, empty, 59% on W, 32% on Se, 9% on V"]}, "charge_correction_eV": 0.66, "nearest_atoms": ["V 0.00 0.00 0.00", "Se -1.72 -1.01 1.59", "Se -1.72 -1.01 -1.59", "Se 0.01 2.00 -1.59", "Se 0.01 2.00 1.59", "Se 1.76 -1.01 1.58", "Se 1.76 -1.01 -1.58", "W -1.71 2.98 0.00", "W -3.44 0.00 0.00", "W 1.71 3.02 0.00", "W -1.76 -2.99 0.00", "W 3.50 -0.05 0.00", "W 1.80 -3.01 0.00"], "next_states_found": [{"higher_by_eV": {"HSE06": 0.36}, "net_spin_μB": 0, "structure": "One V lies on a site of W, with 6 Se at 2.51 Å and 6 W at 3.44 (×4) and 3.45 (×2) Å."}, {"higher_by_eV": {"HSE06": 0.57}, "net_spin_μB": 4, "structure": "One V lies 0.14 Å sideways from a site of W, with 6 Se at 2.53 (×2) and 2.60 (×4) Å and 6 W at 3.40 (×2), 3.49 (×2) and 3.66 (×2) Å."}]}, {"charge": 0, "method": "HSE06", "net_spin_μB": 1, "structure": "One V lies on a site of W, with 6 Se at 2.55 Å and 6 W at 3.45 Å.", "largest_moments_μB": ["V 1.39", "W -0.10", "W -0.10", "W -0.05", "W -0.05"], "Bader_charges_e": ["V +1.33"], "one_electron_levels_in_the_gap_eV": {"HSE06": ["1.26: up, empty, 69% on W, 20% on Se, 11% on V", "0.06 (×2): down, filled, 68% on W, 27% on Se, 6% on V", "0.58: down, empty, 59% on W, 33% on Se, 9% on V"], "r²SCAN+rVV10 with spin–orbit coupling": ["0.16: empty", "0.84: empty"]}, "nearest_atoms": ["V 0.00 0.00 0.00", "Se 1.73 -1.00 -1.58", "Se 1.73 -1.00 1.58", "Se -1.74 -1.00 -1.58", "Se 0.00 2.00 -1.58", "Se -1.74 -1.00 1.58", "Se -0.01 2.00 1.58", "W 3.45 -0.01 0.00", "W 1.74 -2.98 0.00", "W 1.71 3.00 0.00", "W -1.75 -2.98 0.00", "W -1.71 3.01 0.00", "W -3.46 -0.02 0.00"], "next_states_found": [{"higher_by_eV": {"HSE06": 0.58}, "net_spin_μB": 3, "structure": "One V lies 0.15 Å sideways from a site of W, with 6 Se at 2.51 (×2), 2.57 (×2) and 2.61 (×2) Å and 6 W at 3.33, 3.40 (×2), 3.52, 3.64 and 3.68 Å."}]}, {"charge": -1, "method": "HSE06", "net_spin_μB": 0, "structure": "One V lies on a site of W, with 6 Se at 2.53 Å and 6 W at 3.44 Å.", "largest_moments_μB": ["V 1.28", "W -0.16", "W -0.16", "W -0.16", "W -0.16", "W -0.16", "W -0.16"], "Bader_charges_e": ["V +1.33"], "one_electron_levels_in_the_gap_eV": {"HSE06": ["0.08 (×2): down, filled, 68% on W, 27% on Se, 5% on V", "0.28: down, filled, 58% on W, 33% on Se, 8% on V"], "r²SCAN+rVV10 with spin–orbit coupling": ["0.06 (×2): filled"]}, "charge_correction_eV": 0.7, "nearest_atoms": ["V 0.00 0.00 0.00", "Se -1.70 -0.99 -1.59", "Se 0.00 1.97 -1.59", "Se 1.71 -0.99 -1.59", "Se 0.00 1.97 1.59", "Se -1.71 -0.99 1.59", "Se 1.71 -0.99 1.59", "W 1.72 2.98 0.00", "W -3.44 -0.01 0.00", "W -1.72 2.98 0.00", "W -1.73 -2.98 0.00", "W 1.73 -2.98 0.00", "W 3.44 -0.01 0.00"], "next_states_found": [{"higher_by_eV": {"HSE06": 0.55}, "net_spin_μB": 2, "structure": "One V lies 0.17 Å sideways from a site of W, with 6 Se at 2.49 (×2) and 2.59 (×4) Å and 6 W at 3.32 (×2), 3.45 (×2) and 3.67 (×2) Å."}]}], "run_times": ["r²SCAN+rVV10 single point in our DFT code (48 atoms): 34 s on 4 vCPUs (Intel Xeon).", "r²SCAN+rVV10 rough relaxations of the search, up to eight in turn, in our DFT code, 18 runs (48 atoms): 36 to 1,872 s each on 4 vCPUs (AMD EPYC, Intel Xeon).", "relaxations with a learned potential, and not DFT (48 atoms): 5 s on one shared H100.", "relaxations with the learned potential PET-MAD, and not DFT (48 atoms): 100 s on 16 vCPUs (AMD EPYC).", "r²SCAN+rVV10 single point in our DFT code, 5 runs (108 atoms): 45 to 184 s each on 16 vCPUs (AMD EPYC, Intel Xeon, Intel Xeon 6975P-C).", "r²SCAN+rVV10 relaxation in our DFT code, 10 runs (108 atoms): 72 to 741 s each on 16 vCPUs (AMD EPYC, Intel Xeon).", "HSE06 single point in our DFT code (108 atoms): 291 s on 16 vCPUs (AMD EPYC 9755).", "HSE06 relaxation in our DFT code, 8 runs (108 atoms): 14 to 33 s each on one H100.", "HSE06 search for a lower electronic state in our DFT code, 3 runs (108 atoms): 60 to 89 s each on one H100.", "r²SCAN+rVV10 search for a lower electronic state in our DFT code, 4 runs (108 atoms): 436 to 2,995 s each on 16 vCPUs (Intel Xeon).", "screened hybrid single point in our DFT code (108 atoms): 25 s on one H100.", "screened hybrid single point with a search for a lower electronic state in our DFT code, 3 runs (108 atoms): 115 to 131 s each on one H100.", "rev-vdW-DF2 single point in our DFT code (108 atoms): 64 s on 16 vCPUs (Intel Xeon).", "rev-vdW-DF2 relaxation with a search for a lower electronic state in our DFT code, 3 runs (108 atoms): 97 to 1,121 s each on 16 vCPUs (AMD EPYC, Intel Xeon).", "r²SCAN+rVV10 spin–orbit single point in our DFT code (108 atoms): 15 s on one H100.", "r²SCAN+rVV10 spin–orbit single point with a search for a lower electronic state in our DFT code, 3 runs (108 atoms): 34 to 41 s each on one H100."]}